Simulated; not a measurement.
{"formula": "NaLi2BeF6", "space_group": "C2/c", "property": "Bader charges", "method": {"name": "r²SCAN, with Bader's analysis of the density", "program": "our DFT code", "known_error": "In our tests on over 100 crystals, our DFT code's and VASP's mean charges of an element differed by 0.01 e in the median, and by about 0.3 e at most, in perchlorates, where our DFT code's match a calculation with all the electrons."}, "notes": ["Sites are numbered by element in the order of the structure's list, and are given only where an element's atoms differ by 0.05 e or more.", "A Bader charge is not an oxidation state: in a salt it's usually smaller, and in an alloy it also counts how the atoms share the space.", "Our own script averages the atoms' charges, and gives any maximum of the density on a bond between two like atoms of a non-metal or metalloid to those atoms.", "The remaining notes are on the crystal's structure and ground state.", "Where the moments lie on non-metals, the gap in r²SCAN can be far narrower than a hybrid functional's.", "r²SCAN can choose the wrong magnetic order, or give one to a crystal that really has none."], "caution": "The crystal's structure or ground state is in some doubt; see the notes after the results.", "structure": {"cell": {"a": 9.144, "b": 10.626, "c": 5.657, "beta": 117.67}, "sites": [["Na", "4e", 0, 0.1098, 0.25], ["Li", "8f", 0.1446, 0.4026, 0.1192], ["Be", "4e", 0, 0.8347, 0.25], ["F", "8f", 0.0829, 0.242, 1.0092], ["F", "8f", 0.1061, 0.4478, 0.4097], ["F", "8f", 0.1265, 0.077, 0.7168]], "relaxed_in": "r²SCAN", "starting_structure": "a calculated one from the Alexandria database"}, "values": {"mean_charges_e": {"Na": 0.91, "Li": 0.92, "Be": 1.78, "F": -0.75}, "charges_of_unlike_sites_e": {"F1": -0.9, "F2": -0.47, "F3": -0.89}, "mean_basin_volumes_Å3": {"Na": 8.8, "Li": 3.0, "Be": 1.3, "F": 16.7}}, "ground_state": {"method": "r²SCAN", "program": "our DFT code", "energy_above_hull_meV_per_atom": 53, "magnetic_order": "ferromagnetic", "kind_of_order_is_decided_in_this_method": false}, "notes_on_the_results": {"notes": ["The basins leave out 4% of the cell, where the density is under 0.001 electrons per bohr³.", "The remaining notes are on the crystal's structure and ground state.", "The magnetic order is undecided, since the lowest states are too close to rank with confidence."]}, "run_times": {"this_property": ["Our DFT code, r²SCAN single point with Bader charges (20 atoms, 168 k-points, spin-polarised): 36 s on 16 vCPUs (Intel Xeon)."]}}